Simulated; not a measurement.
{"formula": "La4Ag2InAl", "space_group": "R-3m", "property": "Bader charges", "method": {"name": "r²SCAN, with Bader's analysis of the density", "program": "our DFT code", "known_error": "In our tests on over 100 crystals, our DFT code's and VASP's mean charges of an element differed by 0.01 e in the median, and by about 0.3 e at most, in perchlorates, where our DFT code's match a calculation with all the electrons."}, "notes": ["Sites are numbered by element in the order of the structure's list, and are given only where an element's atoms differ by 0.05 e or more.", "A Bader charge is not an oxidation state: in a salt it's usually smaller, and in an alloy it also counts how the atoms share the space.", "Our own script averages the atoms' charges, and gives any maximum of the density on a bond between two like atoms of a non-metal or metalloid to those atoms.", "Electrons between the atoms, as in an electride, count as an atom's unless the density has a maximum there."], "caution": "The crystal's structure or ground state is in some doubt; see the notes after the results.", "structure": {"cell": {"a": 5.476, "c": 26.84}, "sites": [["La", "6c", 0, 0, 0.1282], ["La", "6c", 0, 0, 0.3781], ["Ag", "6c", 0, 0, 0.2525], ["In", "3a", 0, 0, 0], ["Al", "3b", 0, 0, 0.5]], "relaxed_in": "r²SCAN", "starting_structure": "a calculated one from the Alexandria database"}, "values": {"mean_charges_e": {"La": 1.25, "Ag": -1.06, "In": -1.41, "Al": -1.45}, "charges_of_unlike_sites_e": {"La1": 1.21, "La2": 1.28}, "mean_basin_volumes_Å3": {"La": 25.8, "Ag": 29.8, "In": 36.2, "Al": 33.2}}, "ground_state": {"method": "r²SCAN", "program": "our DFT code", "energy_above_hull_meV_per_atom": 38, "magnetic_order": "ferromagnetic", "kind_of_order_is_decided_in_this_method": false}, "notes_on_the_results": {"notes": ["The remaining notes are on the crystal's structure and ground state.", "The magnetic order is undecided, since the lowest states are too close to rank with confidence. DFT often gives a metal weak moments that the real one lacks, so this one's may not be real."]}, "run_times": {"this_property": ["Our DFT code, r²SCAN single point with Bader charges (8 atoms, 500 k-points, spin-polarised): 25 s on 16 vCPUs (AMD EPYC)."]}}